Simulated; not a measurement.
{"formula": "La2Ir", "space_group": "Pnma", "property": "Mössbauer parameters", "of": {"nucleus": "193Ir"}, "method": {"name": "r²SCAN", "program": "dft", "known_error": "These runs use's own PAW data, which differ from the ground state's."}, "notes": ["Spin–orbit coupling is left out, which can move the gradients at and beside Ir. In our tests it moved some heavy elements' by next to nothing, and Bi's in Bi₂Se₃ by over half."], "structure": {"cell": {"a": 7.321, "b": 5.233, "c": 8.87}, "sites": [["La", "4c", -0.004, 0.25, 0.1591], ["La", "4c", 0.3724, 0.25, 0.8956], ["Ir", "4c", 0.2529, 0.25, 0.561]], "relaxed_in": "r²SCAN", "starting_structure": "a calculated one from the Alexandria database"}, "values": {"sites": {"Ir": {"isomer_shift_mm_per_s": 2.59, "quadrupole_splitting_mm_per_s": 6.84, "Vzz_1e21_V_per_m2": 42.2, "asymmetry": 0.56, "Vzz_axis": "at 15° to its shortest bond (to La)"}}}, "ground_state": {"method": "r²SCAN", "program": "dft", "energy_above_hull_meV_per_atom": 5, "magnetic_order": "none"}, "notes_on_the_results": {"notes": ["The parameters are for atoms at rest. Velocities are for the γ ray of 73 keV. The splitting has the sign of eQVzz, for the ground level's tabulated quadrupole moment Q of +751 mb (Stone, IAEA, INDC(NDS)-0833, 2021).", "By Löwdin's projections in the DFT code, Ir's d orbitals hold 8.02 electrons, and dxy + dx²−y² − (dxz + dyz)/2 − dz² is +0.08, with z along the axis of Vzz. These counts move charge from anions to cations, so they compare only between sites with like neighbours, and to about 0.03 electron. A positive imbalance makes Vzz more positive, but uneven p orbitals, which aren't counted, often outweigh it.", "The isomer shift is against Ir metal, from the density at the nucleus by a straight line that is fitted to the measured shifts of 7 sites. So few sites make the known error itself unsure, and five of them are complex ions, which we calculated in salts of our own choice.", "The remaining notes are on the crystal's structure and ground state.", "The crystal lies 5 meV per atom above another structure of this formula, one from Alexandria in space group Pnma too but with its atoms arranged differently."]}, "run_times": {"this_property": ["r²SCAN single point with electric field gradients (12 atoms, 540 k-points): 2.4 min on 4 vCPUs (Intel Xeon).", "r²SCAN single point with electric field gradients on a coarser k-mesh as a check (12 atoms, 280 k-points): 43 s on 4 vCPUs (Intel Xeon).", "r²SCAN single point (12 atoms, 280 k-points): 16 s on 16 vCPUs (Intel Xeon).", "Together these used 17 vCPU-minutes."]}}